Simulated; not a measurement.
{"formula": "Sr2NBr", "space_group": "R-3m", "property": "Seebeck coefficient against doping and temperature", "of": {"carriers": "electrons"}, "method": {"name": "Boltzmann equation at a constant relaxation time, on HSE06's bands with spin–orbit coupling, as our own script fitted them to its levels and r²SCAN's", "program": "The DFT code and BoltzTraP2 26.3.1", "known_error": "In our only tests with gaps over 1 eV in r²SCAN, on three oxides and TiCoSb, whose gaps reach 2.2 eV, it fell short of all 14 measured coefficients, typically by a third."}, "notes": ["BoltzTraP2 interpolated the bands from 175 k-points that symmetry leaves distinct, and misses further points near the edges by about 1 meV.", "Each mass is that of one parabolic band with as many electrons and the same conductivity or Seebeck coefficient.", "The values without an axis are for grains of all orientations side by side.", "While one sign of carrier conducts, the coefficient depends on how the relaxation time changes with energy, and not on its length. The second set of values has scattering in proportion to the density of states, which in doped crystals missed measurements by more, nearly always falling short, and sometimes had the wrong sign.", "The highest power factor is sought among the dopings of 10¹⁷ to 10²¹ per cm³ that give the coefficient the carriers' own sign, and leave the Fermi level within 0.5 eV of the gap.", "Doping only moves the Fermi level in the static crystal's bands, which is crude at 10²¹ per cm³. Phonon drag and polarons are left out, and whether the crystal can be so doped or so heated isn't calculated.", "The remaining notes are on the crystal's structure and ground state.", "The gap in r²SCAN is typically 20 to 30% too narrow, by our tests."], "values": {"net_doping_per_cm3": [1e+18, 1e+19, 1e+20, 1e+21], "seebeck_coefficient_microvolt_per_K": {"300 K": [-466, -286, -141, -40], "600 K": [-602, -406, -222, -78], "900 K": [-665, -468, -275, -111]}, "seebeck_coefficient_with_scattering_by_density_of_states_microvolt_per_K": {"300 K": [-304, -128, -64, -22], "600 K": [-466, -275, -131, -45], "900 K": [-558, -363, -189, -67]}, "seebeck_coefficient_by_axis_microvolt_per_K": {"a": {"300 K": [-469, -289, -142, -40], "600 K": [-604, -408, -223, -79], "900 K": [-666, -469, -276, -112]}, "c": {"300 K": [-460, -281, -139, -40], "600 K": [-599, -403, -220, -77], "900 K": [-662, -465, -273, -108]}}, "conductivity_over_relaxation_time_1e18_per_ohm_m_s": {"300 K": [0.075, 0.71, 6.2, 53], "600 K": [0.062, 0.61, 5.9, 52], "900 K": [0.057, 0.57, 5.6, 51]}, "conductivity_over_relaxation_time_by_axis_1e18_per_ohm_m_s": {"a": {"300 K": [0.073, 0.7, 6.2, 54], "600 K": [0.062, 0.61, 5.9, 53], "900 K": [0.057, 0.57, 5.6, 52]}, "c": {"300 K": [0.078, 0.74, 6.3, 52], "600 K": [0.063, 0.62, 5.9, 51], "900 K": [0.057, 0.57, 5.6, 50]}}, "fermi_level_above_the_conduction_band_bottom_eV": {"300 K": [-0.05, 0.01, 0.09, 0.31], "600 K": [-0.2, -0.08, 0.06, 0.3], "900 K": [-0.37, -0.19, 0.0, 0.28]}, "conductivity_mass_in_electron_masses": {"300 K": [0.38, 0.4, 0.45, 0.53], "600 K": [0.46, 0.46, 0.48, 0.54], "900 K": [0.49, 0.49, 0.5, 0.55]}, "seebeck_mass_in_electron_masses": {"300 K": [0.81, 0.91, 1.2, 1.3], "600 K": [1.2, 1.2, 1.2, 1.4], "900 K": [1.3, 1.3, 1.3, 1.4]}, "highest_power_factor_over_relaxation_time_1e10_W_per_m_K2_s": {"300 K": 13, "600 K": 36, "900 K": 64}, "doping_at_that_power_factor_per_cm3": {"300 K": 2e+20, "600 K": 4e+20, "900 K": 7e+20}, "seebeck_coefficient_at_that_power_factor_microvolt_per_K": {"300 K": -117, "600 K": -132, "900 K": -136}, "gap_of_these_bands_eV": 2.87}, "structure": {"cell": {"a": 3.932, "c": 21.985}, "sites": [["Sr", "6c", 0, 0, 0.2728], ["N", "3a", 0, 0, 0], ["Br", "3b", 0, 0, 0.5]], "relaxed_in": "r²SCAN", "starting_structure": "a measured one from the Crystallography Open Database"}, "ground_state": {"method": "r²SCAN", "program": "dft", "energy_above_hull_meV_per_atom": 0, "magnetic_order": "none"}, "notes_on_the_results": {"notes": ["The bands are r²SCAN's, corrected by a fit to HSE06's own levels at 58 k-points. Near the edges the fit misses a point that is left out of it by about 2 meV, on average.", "The bands have a gap of 2.87 eV, against a gap of 2.26 eV in r²SCAN with spin–orbit coupling.", "Within 0.3 eV of their bottom, the conduction bands have minima at Γ (one valley) and at the zone-boundary point k = (0, 0.5, 1) (3 valleys, 0.05 eV higher). Here k is in the reciprocal axes of the conventional cell. Valleys with a barrier of under 15 meV between them count as one."]}, "run_times": {"this_property": ["r²SCAN+SOC single point with band energies, 5 runs (4 atoms, 108 k-points): from 6 s (bands at 4 k-points) to 13 s (bands at 50 k-points) on 4 vCPUs, summing to 47 s.", "r²SCAN+SOC single point with band energies (4 atoms, 108 k-points, bands at 89 k-points): 5 s on 16 vCPUs (Intel Xeon).", "Gaussian-process model of a hybrid's correction to the bands, 3 runs: 1 s each on 4 vCPUs (AMD EPYC), summing to 3 s.", "HSE06+SOC single point with band energies, 2 runs (4 atoms, 50 k-points, light settings): 24 s (bands at 20 k-points) and 27 s (bands at 28 k-points) on 16 vCPUs (AMD EPYC).", "BoltzTraP2, band interpolation and Boltzmann transport (4 atoms, 4 bands, 175 irreducible k-points): 6 s on 4 vCPUs (AMD EPYC).", "BoltzTraP2, band interpolation and search for valleys (4 atoms, 4 bands, 175 irreducible k-points): 4 s on 4 vCPUs (AMD EPYC).", "Together these used 19 vCPU-minutes."]}}